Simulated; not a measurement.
{"material": "amorphous SiO₂/largely crystalline HfO₂ with an oxide layer of 50% Nb and 50% Sc", "family": "dipole layers between amorphous silica and largely crystalline hafnia", "design": {"dopant": "Sc", "codopant": "Nb", "share": 50}, "added_cations_1e14_per_cm2": {"Nb": 3.63, "Sc": 3.63}, "method": "Learned potentials made this structure. NEP89 quenched the two films, and PET-MAD relaxed them, and then, with every mass set to 25 u, melted the middle of the stack at 5000 K, held it at 3200 K for 4.5 ps, cooled it to 1400 K in 9 ps and then to 100 K, and relaxed it. r²SCAN at 500 eV (PAW, Γ point, dipole correction) then relaxed it for up to 12 steps, towards 0.12 eV/Å. Atoms tagged 0 stayed where the potentials put them, and those tagged 2 moved as one body. The undoped stacks' and crystalline oxides' values were calculated beforehand in the DFT code, with the same PAW files. A threshold shift is the vacuum step of a blank, which is the same stack with a layer of HfO₂, less this stack's.", "check_against_measurements": "This method missed its check: for six elements, differences between mean shifts were 0.32 V off, where 0.25 was allowed and predicting no change gives 0.44. That supports a large change's direction, and not its size. The other quantities are unchecked. No measured shift was compared for Nb. Measured with Sc alone, in other stacks: −0.05 V for a whole film of its oxide, with fixed charge taken out (Adachi et al., ECS Transactions 11(4), 157, 2007).", "limits": "There is no silicon channel, gate metal or fixed charge, and the layer was put at the interface by hand. The potentials have no explicit long-range electrostatics. PET-MAD's energies favour large dipoles more than r²SCAN's do, so it probably exaggerates differences between layers. The slab's free faces can set its gap. The melt's height is fixed by an assumed volume for each oxide, which the added thickness mostly repeats.", "note": "This is one small glass. Its step scatters from glass to glass by 0.6 to 1.2 V, depending on the layer, so only the mean of many is a prediction. A state's shares are as the DFT code divides it among the atoms, and another division would give other shares.", "zero_of_the_shifts": "The blank only adds HfO₂ to HfO₂, which should shift nothing, yet its vacuum step lies 0.26 ± 0.05 V from that of the stack with no layer, for an unknown cause. So the zero of these shifts is unsure by about that much, and those from the blank were mostly more negative than the measured ones. This layer's mean shift is negative from the blank and positive from the stack with no layer, so the calculation doesn't show which way it moves a threshold.", "threshold_shift_of_all_cells_V": {"mean": -0.1, "standard_error": 0.065, "cells": 128, "mean_from_the_stack_with_no_layer": 0.164}, "r2SCAN": {"vacuum_step_hafnia_less_silica_eV": -1.453, "slab_gap_eV": 3.588, "highest_filled_state_shares": {"Si": 0.0, "O": 0.95, "Hf": 0.05, "Nb": 0.0, "Sc": 0.0}, "lowest_empty_state_shares": {"Si": 0.01, "O": 0.31, "Hf": 0.03, "Nb": 0.64, "Sc": 0.01}, "threshold_shift_V": 0.186, "largest_force_left_eV_per_angstrom": 0.063, "dopants": {"Nb": {"effective_coordination_number": 4.53, "oxygen_bond_angstrom": 1.899, "share_of_its_oxygens_on_Si": 0.35, "share_of_its_oxygens_on_Hf": 0.24}, "Sc": {"effective_coordination_number": 4.71, "oxygen_bond_angstrom": 2.052, "share_of_its_oxygens_on_Si": 0.25, "share_of_its_oxygens_on_Hf": 0.56}}, "Si_O_Si_bridges": 43, "oxygens_on_one_Si": 10, "O_O_bonds": 0}, "structure_from_the_learned_potentials": {"cell_angstrom": [10.5, 10.5, 29.0], "elements": "Si O Si O O O O O O Si O O Si O O O Si O O O Si O O O Si O O O O O Si O Si Si Si Si Si Si O O O O O Si Si O O O Si O O Si O Si Si O O Si O Si O O O O Si O O O O O Si O O O O Hf O O O O Hf O O Hf O Hf Hf O O O O O Hf O Hf O Hf O Hf Hf Hf O Hf O Hf O Hf O Hf O O Hf O O Hf O Hf O O O O O O Hf Hf Hf Hf O O O O Hf O O O O O O O O O Hf O O O O Nb Sc O O O O O O Nb O O Sc O O O O Nb Sc Nb O Sc O", "tags": "110101100111101110000000111110101111000111001001001010011001101110010001122221121222121211112112111212122211222112112211121112211222222211112212111111111111111111111111", "positions_angstrom": [[7.013, 4.381, 14.26], [7.43, 5.757, 15.119], [9.562, 9.841, 6.417], [9.15, 9.24, 9.457], [8.583, 8.67, 5.809], [10.04, 2.933, 11.526], [5.307, 10.385, 12.02], [3.155, 3.699, 7.972], [9.185, 4.072, 5.712], [4.068, 6.559, 10.702], [3.298, 10.424, 10.279], [0.079, 0.654, 10.34], [7.895, 8.227, 9.578], [2.905, 9.26, 7.705], [2.914, 9.419, 12.743], [6.126, 3.393, 10.185], [2.872, 9.122, 9.348], [1.441, 1.63, 7.408], [7.373, 2.01, 5.892], [2.531, 6.176, 7.422], [7.741, 3.559, 6.343], [5.068, 5.57, 7.702], [2.299, 7.861, 5.482], [6.284, 1.317, 8.163], [3.697, 0.076, 11.863], [1.32, 3.199, 9.713], [7.643, 9.171, 12.898], [6.098, 4.369, 12.9], [9.0, 0.766, 12.425], [8.574, 0.166, 7.434], [6.272, 9.07, 12.074], [7.752, 3.458, 7.999], [9.173, 9.715, 12.891], [7.036, 2.493, 9.127], [6.421, 4.605, 11.288], [9.407, 1.541, 11.057], [7.122, 0.737, 6.907], [2.515, 6.272, 5.804], [0.587, 4.054, 7.428], [10.19, 9.022, 11.825], [5.438, 7.982, 12.986], [3.319, 5.434, 9.822], [2.121, 0.061, 5.504], [1.067, 1.28, 5.839], [9.099, 5.991, 11.464], [4.037, 5.784, 5.328], [10.129, 0.573, 5.505], [1.323, 8.826, 9.751], [3.575, 5.255, 8.256], [0.416, 9.106, 6.929], [5.581, 5.947, 10.868], [7.108, 8.424, 6.508], [9.179, 6.56, 12.969], [5.492, 5.781, 6.142], [1.964, 9.177, 6.379], [6.672, 8.748, 10.53], [3.906, 7.939, 9.826], [1.657, 3.068, 8.144], [7.347, 8.009, 8.068], [0.674, 3.938, 10.989], [8.558, 6.964, 10.291], [6.373, 9.893, 6.349], [3.323, 6.727, 12.104], [0.028, 5.402, 10.892], [10.486, 9.527, 10.308], [0.985, 2.749, 5.13], [1.237, 5.369, 5.256], [8.15, 1.767, 10.062], [6.233, 7.219, 5.876], [6.572, 4.59, 5.815], [0.334, 4.105, 5.827], [3.173, 0.825, 17.634], [1.028, 9.699, 19.542], [2.344, 8.129, 22.05], [0.581, 3.196, 23.865], [4.093, 7.016, 22.336], [5.839, 5.609, 21.851], [2.777, 8.39, 17.993], [5.8, 1.526, 18.019], [7.597, 0.389, 23.802], [5.963, 0.329, 19.677], [4.089, 3.2, 23.863], [0.588, 0.387, 23.808], [4.087, 1.765, 22.338], [0.737, 6.711, 20.127], [0.593, 7.013, 22.343], [8.934, 2.752, 19.083], [7.585, 3.198, 23.861], [7.508, 9.499, 19.756], [2.096, 2.986, 18.627], [1.773, 5.842, 17.829], [0.102, 1.596, 19.97], [9.336, 4.348, 23.438], [6.075, 6.593, 17.987], [5.553, 5.592, 19.701], [2.332, 0.352, 21.853], [9.47, 10.127, 19.875], [3.917, 8.899, 15.365], [4.122, 2.74, 18.611], [2.335, 4.348, 23.438], [1.175, 1.063, 18.203], [5.837, 2.88, 22.043], [9.226, 5.98, 19.646], [4.086, 5.639, 23.804], [0.583, 1.762, 22.336], [4.1, 8.448, 23.865], [7.449, 8.085, 18.201], [8.63, 6.209, 17.709], [5.838, 4.349, 23.432], [7.593, 8.448, 23.863], [5.844, 8.132, 22.041], [2.848, 8.694, 19.926], [0.716, 9.851, 16.952], [9.336, 5.608, 21.857], [1.85, 4.902, 19.575], [4.07, 6.997, 20.231], [9.346, 9.601, 23.434], [9.347, 8.13, 22.049], [7.718, 4.432, 19.418], [4.429, 1.782, 20.239], [10.347, 4.249, 19.486], [0.598, 8.445, 23.87], [3.828, 4.438, 19.837], [7.124, 4.946, 17.117], [0.82, 7.994, 17.736], [7.588, 1.764, 22.332], [5.846, 9.598, 23.433], [7.455, 6.871, 20.201], [5.221, 0.707, 15.551], [5.841, 0.356, 21.851], [7.584, 5.641, 23.81], [7.593, 7.015, 22.337], [4.09, 0.389, 23.806], [2.334, 2.876, 22.053], [9.342, 0.355, 21.846], [2.33, 5.604, 21.855], [9.516, 8.222, 18.884], [6.183, 3.683, 15.504], [0.244, 2.073, 16.775], [7.663, 1.64, 20.22], [0.587, 5.637, 23.815], [2.345, 9.598, 23.438], [5.498, 4.179, 18.088], [9.335, 2.883, 22.044], [8.309, 3.225, 17.129], [2.725, 3.752, 14.927], [3.625, 7.883, 13.638], [6.708, 1.875, 16.234], [0.58, 2.064, 14.082], [4.352, 9.753, 20.01], [10.433, 4.517, 15.46], [8.013, 4.783, 11.308], [8.2, 8.57, 16.405], [0.311, 7.173, 15.981], [2.202, 2.78, 13.524], [9.165, 0.63, 18.19], [5.796, 9.406, 17.792], [1.617, 5.52, 15.84], [8.416, 1.227, 15.439], [8.362, 3.507, 14.093], [3.281, 1.482, 12.591], [9.703, 9.296, 14.349], [9.742, 2.82, 15.306], [9.077, 7.233, 14.875], [4.398, 10.072, 16.705], [2.783, 6.639, 14.67], [9.38, 10.176, 16.188], [1.812, 4.0, 12.179]]}, "structure_after_r2SCAN": {"cell_angstrom": [10.5, 10.5, 29.0], "elements": "Si O Si O O O O O O Si O O Si O O O Si O O O Si O O O Si O O O O O Si O Si Si Si Si Si Si O O O O O Si Si O O O Si O O Si O Si Si O O Si O Si O O O O Si O O O O O Si O O O O Hf O O O O Hf O O Hf O Hf Hf O O O O O Hf O Hf O Hf O Hf Hf Hf O Hf O Hf O Hf O Hf O O Hf O O Hf O Hf O O O O O O Hf Hf Hf Hf O O O O Hf O O O O O O O O O Hf O O O O Nb Sc O O O O O O Nb O O Sc O O O O Nb Sc Nb O Sc O", "tags": "110101100111101110000000111110101111000111001001001010011001101110010001122221121222121211112112111212122211222112112211121112211222222211112212111111111111111111111111", "positions_angstrom": [[7.034, 4.22, 14.061], [7.519, 5.562, 14.895], [9.562, 9.841, 6.417], [9.279, 9.106, 9.278], [8.583, 8.67, 5.809], [10.081, 2.802, 11.528], [5.41, 10.26, 11.99], [3.155, 3.699, 7.972], [9.185, 4.072, 5.712], [4.126, 6.524, 10.633], [3.4, 10.37, 10.245], [0.097, 0.565, 10.252], [8.006, 8.148, 9.519], [2.905, 9.26, 7.705], [3.023, 9.277, 12.676], [6.09, 3.335, 10.106], [2.947, 9.083, 9.328], [1.441, 1.63, 7.408], [7.373, 2.01, 5.892], [2.531, 6.176, 7.422], [7.741, 3.559, 6.343], [5.068, 5.57, 7.702], [2.299, 7.861, 5.482], [6.284, 1.317, 8.163], [3.799, -0.058, 11.834], [1.364, 3.098, 9.719], [7.697, 9.059, 12.979], [6.103, 4.278, 12.735], [9.021, 0.608, 12.326], [8.574, 0.166, 7.434], [6.379, 8.957, 12.075], [7.752, 3.458, 7.999], [9.231, 9.563, 12.804], [7.052, 2.463, 9.102], [6.441, 4.556, 11.15], [9.43, 1.437, 10.997], [7.122, 0.737, 6.907], [2.515, 6.272, 5.804], [0.587, 4.054, 7.428], [10.151, 8.874, 11.665], [5.53, 7.815, 12.897], [3.324, 5.401, 9.814], [2.121, 0.061, 5.504], [1.067, 1.28, 5.839], [9.149, 5.86, 11.305], [4.037, 5.784, 5.328], [10.129, 0.573, 5.505], [1.42, 8.752, 9.757], [3.575, 5.255, 8.256], [0.416, 9.106, 6.929], [5.644, 5.923, 10.748], [7.108, 8.424, 6.508], [9.214, 6.428, 12.797], [5.492, 5.781, 6.142], [1.964, 9.177, 6.379], [6.874, 8.681, 10.557], [4.0, 7.9, 9.757], [1.657, 3.068, 8.144], [7.347, 8.009, 8.068], [0.722, 3.809, 11.004], [8.652, 6.821, 10.112], [6.373, 9.893, 6.349], [3.349, 6.633, 12.015], [0.086, 5.261, 10.803], [10.545, 9.438, 10.205], [0.985, 2.749, 5.13], [1.237, 5.369, 5.256], [8.169, 1.732, 10.029], [6.233, 7.219, 5.876], [6.572, 4.59, 5.815], [0.334, 4.105, 5.827], [3.291, 0.654, 17.295], [1.163, 9.436, 19.231], [2.478, 7.84, 21.724], [0.715, 2.907, 23.539], [4.226, 6.727, 22.01], [5.972, 5.32, 21.525], [2.912, 8.145, 17.728], [5.872, 1.247, 17.62], [7.731, 0.1, 23.476], [6.147, 0.1, 19.336], [4.222, 2.911, 23.537], [0.721, 0.098, 23.482], [4.22, 1.476, 22.012], [0.845, 6.436, 19.843], [0.726, 6.724, 22.017], [9.107, 2.473, 18.692], [7.718, 2.91, 23.535], [7.636, 9.212, 19.522], [2.224, 2.727, 18.388], [1.906, 5.593, 17.571], [0.222, 1.305, 19.659], [9.469, 4.06, 23.112], [6.185, 6.357, 17.712], [5.649, 5.338, 19.406], [2.465, 0.064, 21.527], [9.592, 9.844, 19.568], [3.982, 8.731, 15.25], [4.24, 2.496, 18.31], [2.468, 4.059, 23.112], [1.314, 0.845, 17.926], [5.97, 2.591, 21.717], [9.363, 5.695, 19.31], [4.219, 5.351, 23.478], [0.716, 1.473, 22.01], [4.233, 8.159, 23.539], [7.574, 7.83, 17.936], [8.762, 5.958, 17.374], [5.972, 4.061, 23.106], [7.726, 8.16, 23.537], [5.977, 7.844, 21.715], [3.001, 8.473, 19.639], [0.852, 9.673, 16.664], [9.47, 5.32, 21.531], [1.974, 4.644, 19.301], [4.194, 6.751, 19.92], [9.48, 9.312, 23.108], [9.48, 7.841, 21.723], [7.884, 4.156, 19.04], [4.592, 1.524, 19.91], [10.48, 3.972, 19.16], [0.731, 8.156, 23.544], [3.943, 4.184, 19.553], [7.201, 4.722, 16.86], [0.978, 7.805, 17.443], [7.722, 1.476, 22.006], [5.979, 9.309, 23.107], [7.598, 6.58, 19.882], [5.362, 0.457, 15.166], [5.974, 0.067, 21.525], [7.718, 5.352, 23.484], [7.726, 6.727, 22.011], [4.223, 0.1, 23.48], [2.468, 2.588, 21.727], [9.475, 0.066, 21.52], [2.463, 5.315, 21.529], [9.654, 7.965, 18.571], [6.173, 3.528, 15.278], [0.194, 2.006, 16.752], [7.802, 1.401, 19.878], [0.72, 5.348, 23.489], [2.478, 9.309, 23.112], [5.62, 3.922, 17.843], [9.469, 2.594, 21.718], [8.369, 2.991, 16.761], [2.837, 3.443, 14.925], [3.738, 7.706, 13.557], [6.798, 1.671, 15.82], [0.676, 1.738, 14.048], [4.518, 9.518, 19.601], [10.541, 4.306, 15.072], [8.039, 4.673, 11.155], [8.324, 8.303, 16.134], [0.491, 6.94, 15.711], [2.254, 2.559, 13.486], [9.194, 0.322, 17.9], [6.031, 9.202, 17.476], [1.76, 5.278, 15.608], [8.534, 0.961, 15.16], [8.336, 3.254, 13.929], [3.378, 1.356, 12.536], [9.902, 9.079, 14.173], [9.773, 2.638, 15.121], [9.199, 6.992, 14.715], [4.597, 9.942, 16.47], [3.074, 6.352, 14.586], [9.472, 9.934, 15.959], [1.822, 3.865, 12.222]]}, "run_times": ["melt and quench of 2 cells with the learned potential PET-MAD, 64 runs (168 atoms): 2,104 to 5,550 s each on 4 vCPUs (AMD EPYC, Intel Xeon).", "r²SCAN relaxation, 128 runs (168 atoms): 101 to 1,248 s each on 16 vCPUs (AMD EPYC, Intel Xeon).", "HSE06 single point, 4 runs (168 atoms): 422 to 907 s each on 16 vCPUs (AMD EPYC, Intel Xeon)."]}